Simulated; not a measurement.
{"formula": "FeCo2Ge2", "space_group": "Pmma", "property": "surface energy and work function", "of": {"face": "(1 0 1)", "terminations": ["half a plane of Ge, with FeCo at 0.22 Å beneath it as cut", "half a plane of Ge, with Ge at 1.25 Å and Co at 1.44 Å beneath it as cut"]}, "method": {"name": "r²SCAN on a slab", "program": "dft", "known_error": "In our r²SCAN tests on four faces of Fe and Ni, work functions were 0.25 to 1.0 eV too low, and Fe's mean surface energy matched measurement; other magnets' are untested."}, "notes": ["The slab was started in the crystal's magnetic order, and no other was tried at the face.", "The surface stress is rough: in our test on one face of a metal, it went from 0.8 to 1.9 N/m with the mesh and the thickness.", "The moments are sizes, for each element's outermost atoms, however deep those lie. Each is within a sphere whose radius is about 0.4 of its atom's shortest bond, so a change in that bond at the face changes the value by that alone.", "The cut leaves half of one plane on each side, and a face that ends in a whole plane can have very different values.", "The cut breaks 20.5 Co–Ge (2.39 to 2.50 Å), 9.5 Fe–Ge (2.62 to 2.86 Å), 6.3 Co–Co (2.49 to 2.57 Å), 6.3 Fe–Co (2.52 Å) and 3.2 Fe–Fe (2.49 Å) bonds per nm², for the two new faces together.", "The slab's two sides differ, so its energy and stress are their means, and any pair of numbers is in the order of the terminations.", "The slab is bare and stoichiometric. A learned potential (PET-OMat) chose its cut and starting positions, from which r²SCAN relaxed it, with its middle held. A reconstruction may have been missed, and no other thickness was tried.", "The remaining notes are on the crystal's structure and ground state.", "r²SCAN puts the magnetic metals Cr, Fe and Co too low in energy beside many of their compounds, so one that has been made can seem unstable, most of all where that element is among its competing phases.", "r²SCAN can give a metal moments that are too large, or that the real one lacks, and can choose the wrong order."], "caution": "Some of these results are doubtful; see the notes after them.", "structure": {"cell": {"a": 4.974, "b": 3.788, "c": 6.719}, "sites": [["Fe", "2a", 0, 0, 0], ["Co", "2d", 0, 0.5, 0.5], ["Co", "2f", 0.25, 0.5, 0.165], ["Ge", "2e", 0.25, 0, 0.3828], ["Ge", "2f", 0.25, 0.5, 0.8044]], "relaxed_in": "r²SCAN", "starting_structure": "a calculated one from the Alexandria database", "slab": {"atoms": 60, "thickness_A": 12.0, "surface_cell": {"a": 3.79, "b": 16.72, "gamma": 90.0}}}, "values": {"mean_surface_energy_J_per_m2": 1.82, "work_function_eV": [4.39, 4.73], "mean_tensile_surface_stress_averaged_over_directions_N_per_m": 0.9, "outer_atoms_move_out_from_slab_middle_A": [{"Ge": 0.06}, {"Ge": -0.13}], "moment_within_spheres_of_topmost_atoms_μB": [{"Fe": 2.83, "Co": 1.53}, {"Fe": {"least": 2.72, "greatest": 3.05}, "Co": 1.49}], "their_moment_within_spheres_in_the_crystal_μB": [{"Fe": 2.75, "Co": 0.15}, {"Fe": 2.75, "Co": 1.01}]}, "ground_state": {"method": "r²SCAN", "program": "dft", "energy_above_hull_meV_per_atom": 110, "magnetic_order": "ferromagnetic", "kind_of_order_is_decided_in_this_method": false}, "notes_on_the_results": {"notes": ["The final run leaves forces of up to 0.28 eV/Å, so the slab isn't fully relaxed.", "Another cut of this face gives 1.73 J/m², as the mean of its two sides.", "The remaining notes are on the crystal's structure and ground state.", "The magnetic order is undecided, since the lowest states are too close to rank with confidence."]}, "run_times": {"this_property": ["The learned potential PET-OMat, first guess at the structure, which DFT may not use (10 atoms): 8 s on 4 vCPUs (Intel Xeon).", "The learned potential PET-OMat, screening and relaxations of candidate slabs, 3 runs (at most 96 atoms): from 61 s (1 face) to 2.9 min (14 faces) on 16 vCPUs (AMD EPYC), summing to 4.9 min.", "r²SCAN relaxation in a fixed cell, 6 runs (spin-polarised, cell with vacuum): from 65 s (20 atoms, 80 k-points, 5 steps) to 10 min (60 atoms, 30 k-points, 8 steps) on 16 vCPUs (AMD EPYC), summing to 29 min.", "r²SCAN single point, 11 runs (spin-polarised): from 37 s (10 atoms, 1,650 k-points) to 14 min (60 atoms, 60 k-points, cell with vacuum) on 16 vCPUs (AMD EPYC), summing to 35 min.", "Together these used 18 vCPU-hours.", "These runs were for 6 cuts of its faces together."]}}